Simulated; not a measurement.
{"formula": "NiRh3As2", "space_group": "Ibam", "property": "plasma frequency and Fermi velocity", "method": {"name": "r²SCAN", "program": "The DFT code and BoltzTraP2 26.3.1", "known_error": "In our tests on 28 metals, its plasma frequencies missed the measured ones by 13% in the median and were mostly too high, most of all in the magnets Fe and FeSn, at 1.7 and 2.6 times the measured."}, "notes": ["BoltzTraP2 interpolated the bands from 210 irreducible k-points. The sums over the Fermi surface are at 300 K, without spin–orbit coupling. The plasma frequency is Drude's, unscreened. All electrons are taken to have one mean free path λ, which isn't calculated. Correlations that make electrons heavier are left out."], "structure": {"cell": {"a": 5.177, "b": 12.307, "c": 5.266}, "sites": [["Ni", "4a", 0, 0, 0.25], ["Rh", "4b", 0.5, 0, 0.25], ["Rh", "8j", 0.2302, 0.1842, 0], ["As", "8j", 0.2425, 0.874, 0]], "relaxed_in": "r²SCAN", "starting_structure": "a calculated one from the Alexandria database"}, "values": {"plasma_frequency_eV": 3.31, "rms_fermi_velocity_1e5_m_per_s": 3.67, "resistivity_times_mean_free_path_1e-16_ohm_m2": 16.9, "lowest_plasma_frequency_eV": 3.19, "highest_plasma_frequency_eV": 3.51, "resistivity_times_mean_free_path_along_best_axis_1e-16_ohm_m2": 15.8, "resistivity_times_mean_free_path_along_worst_axis_1e-16_ohm_m2": 17.7}, "ground_state": {"method": "r²SCAN", "program": "dft", "energy_above_hull_meV_per_atom": 85, "magnetic_order": "none"}, "notes_on_the_results": {"notes": ["The plasma frequency is 3.51 eV along b, 3.21 along a and 3.19 along c, with a root mean square of 3.31. On their own k-mesh, these sums have 0.43 states per eV and atom at the Fermi level.", "The resistivity times λ is 15.8 × 10⁻¹⁶ Ω m² along b, 17.2 along a and 17.7 along c, with a harmonic mean of 16.9."]}, "run_times": {"this_property": ["r²SCAN single point with band energies, 3 runs (12 atoms, 256 k-points): from 14 s (bands at 93 k-points) to 47 s (bands at 320 k-points) on 16 vCPUs (Intel Xeon), summing to 89 s.", "BoltzTraP2, band interpolation and Boltzmann transport, 2 runs (12 atoms, 6 bands): 2 s (93 irreducible k-points) and 3 s (210 irreducible k-points) on 4 vCPUs (AMD EPYC).", "Together these used 24 vCPU-minutes."]}}